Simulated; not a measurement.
{"formula": "Ba2MgSi2O7", "space_group": "P-42_1m", "property": "infrared spectrum", "method": {"name": "r²SCAN, from the harmonic vibrations at Γ and the Born charges", "program": "dft", "known_error": "In our tests of r²SCAN on 200 measured infrared and Raman lines of 41 crystals, half of the frequencies were within 1.6% and nine in ten within 7%, soft ones worst, but no intensity was compared with a measurement."}, "notes": ["By symmetry, the optical modes are 10A1 + 7B1, seen in Raman spectra alone; 10B2 + 18E, seen in both Raman and infrared spectra; and 6A2, seen in neither.", "Only a few kinds of bond are examined in naming a mode's motion, so it may also stretch others.", "The lines are at their harmonic, transverse frequencies. Stability away from Γ wasn't calculated. Intensities are areas, averaged over directions and for a mole of the formula as it's written. A relative one has the largest as 100, and is null where symmetry forbids the line. Brackets give the direction of the field that is absorbed. Only the main shares of the kinetic energy are given.", "The remaining notes are on the crystal's structure and ground state.", "The gap in r²SCAN is typically 20 to 30% too narrow, by our tests."], "values": {"infrared_active_lines": 28, "strongest_line_cm-1": 969, "its_intensity_km_per_mol": 1609, "total_intensity_km_per_mol": 7218, "highest_polar_longitudinal_frequency_cm-1": 1054, "lines": [{"frequency_cm-1": 64, "symmetry": "B1", "relative_intensity": null, "raman_active": true, "kinetic_energy": "Ba 96%"}, {"frequency_cm-1": 82, "symmetry": "E (⊥ c)", "relative_intensity": 0, "raman_active": true, "kinetic_energy": "Ba 80%"}, {"frequency_cm-1": 93, "symmetry": "A1", "relative_intensity": null, "raman_active": true, "kinetic_energy": "Ba 98%"}, {"frequency_cm-1": 103, "symmetry": "A2", "relative_intensity": null, "raman_active": false, "kinetic_energy": "Ba 94%"}, {"frequency_cm-1": 108, "symmetry": "E (⊥ c)", "relative_intensity": 1, "raman_active": true, "kinetic_energy": "Ba 87%"}, {"frequency_cm-1": 116, "symmetry": "A1", "relative_intensity": null, "raman_active": true, "kinetic_energy": "Ba 91%"}, {"frequency_cm-1": 128, "symmetry": "E (⊥ c)", "relative_intensity": 14, "raman_active": true, "kinetic_energy": "O 47%, Ba 28%"}, {"frequency_cm-1": 146, "symmetry": "B1", "relative_intensity": null, "raman_active": true, "kinetic_energy": "O 81%"}, {"frequency_cm-1": 146, "symmetry": "B2 (∥ c)", "relative_intensity": 5, "raman_active": true, "kinetic_energy": "Ba 84%"}, {"frequency_cm-1": 153, "symmetry": "A2", "relative_intensity": null, "raman_active": false, "kinetic_energy": "O 77%, Si 18%", "motion": "turns Si₂O₇ groups"}, {"frequency_cm-1": 154, "symmetry": "E (⊥ c)", "relative_intensity": 0, "raman_active": true, "kinetic_energy": "O 46%, Ba 30%"}, {"frequency_cm-1": 179, "symmetry": "B2 (∥ c)", "relative_intensity": 16, "raman_active": true, "kinetic_energy": "Ba 52%, O 32%"}, {"frequency_cm-1": 190, "symmetry": "E (⊥ c)", "relative_intensity": 16, "raman_active": true, "kinetic_energy": "O 82%", "motion": "turns Si₂O₇ groups"}, {"frequency_cm-1": 194, "symmetry": "E (⊥ c)", "relative_intensity": 6, "raman_active": true, "kinetic_energy": "O 62%, Si 29%", "motion": "shifts Si₂O₇ groups"}, {"frequency_cm-1": 196, "symmetry": "A1", "relative_intensity": null, "raman_active": true, "kinetic_energy": "O 65%, Si 33%", "motion": "shifts Si₂O₇ groups"}, {"frequency_cm-1": 201, "symmetry": "B1", "relative_intensity": null, "raman_active": true, "kinetic_energy": "Mg 55%, O 38%"}, {"frequency_cm-1": 223, "symmetry": "E (⊥ c)", "relative_intensity": 2, "raman_active": true, "kinetic_energy": "O 76%"}, {"frequency_cm-1": 230, "symmetry": "A1", "relative_intensity": null, "raman_active": true, "kinetic_energy": "O 85%", "motion": "bends Si₂O₇ groups"}, {"frequency_cm-1": 246, "symmetry": "A2", "relative_intensity": null, "raman_active": false, "kinetic_energy": "O 100%", "motion": "bends Si₂O₇ groups"}, {"frequency_cm-1": 250, "symmetry": "B2 (∥ c)", "relative_intensity": 4, "raman_active": true, "kinetic_energy": "O 77%", "motion": "bends Si₂O₇ groups"}, {"frequency_cm-1": 284, "symmetry": "B1", "relative_intensity": null, "raman_active": true, "kinetic_energy": "O 95%", "motion": "bends Si₂O₇ groups"}, {"frequency_cm-1": 290, "symmetry": "B2 (∥ c)", "relative_intensity": 3, "raman_active": true, "kinetic_energy": "Mg 50%, O 36%"}, {"frequency_cm-1": 298, "symmetry": "A1", "relative_intensity": null, "raman_active": true, "kinetic_energy": "O 93%", "motion": "bends Si₂O₇ groups"}, {"frequency_cm-1": 317, "symmetry": "E (⊥ c)", "relative_intensity": 0, "raman_active": true, "kinetic_energy": "O 90%", "motion": "bends Si₂O₇ groups"}, {"frequency_cm-1": 342, "symmetry": "E (⊥ c)", "relative_intensity": 3, "raman_active": true, "kinetic_energy": "O 50%, Mg 40%"}, {"frequency_cm-1": 359, "symmetry": "B2 (∥ c)", "relative_intensity": 0, "raman_active": true, "kinetic_energy": "O 82%, Si 16%", "motion": "bends Si₂O₇ groups"}, {"frequency_cm-1": 375, "symmetry": "E (⊥ c)", "relative_intensity": 26, "raman_active": true, "kinetic_energy": "O 57%, Mg 41%"}, {"frequency_cm-1": 414, "symmetry": "A2", "relative_intensity": null, "raman_active": false, "kinetic_energy": "O 69%, Si 31%", "motion": "bends Si₂O₇ groups"}, {"frequency_cm-1": 442, "symmetry": "B1", "relative_intensity": null, "raman_active": true, "kinetic_energy": "O 73%, Si 24%", "motion": "bends Si₂O₇ groups"}, {"frequency_cm-1": 444, "symmetry": "E (⊥ c)", "relative_intensity": 59, "raman_active": true, "kinetic_energy": "O 77%", "motion": "bends Si₂O₇ groups"}, {"frequency_cm-1": 453, "symmetry": "B1", "relative_intensity": null, "raman_active": true, "kinetic_energy": "O 51%, Mg 37%", "motion": "bends Si₂O₇ groups"}, {"frequency_cm-1": 454, "symmetry": "A2", "relative_intensity": null, "raman_active": false, "kinetic_energy": "O 91%", "motion": "bends Si₂O₇ groups"}, {"frequency_cm-1": 455, "symmetry": "A1", "relative_intensity": null, "raman_active": true, "kinetic_energy": "O 99%", "motion": "bends Si₂O₇ groups"}, {"frequency_cm-1": 466, "symmetry": "B2 (∥ c)", "relative_intensity": 3, "raman_active": true, "kinetic_energy": "O 88%", "motion": "bends Si₂O₇ groups"}, {"frequency_cm-1": 482, "symmetry": "E (⊥ c)", "relative_intensity": 7, "raman_active": true, "kinetic_energy": "O 56%, Si 29%", "motion": "bends Si₂O₇ groups"}, {"frequency_cm-1": 540, "symmetry": "E (⊥ c)", "relative_intensity": 2, "raman_active": true, "kinetic_energy": "O 64%, Si 18%, Mg 17%", "motion": "bends Si₂O₇ groups"}, {"frequency_cm-1": 567, "symmetry": "A1", "relative_intensity": null, "raman_active": true, "kinetic_energy": "O 70%, Si 30%", "motion": "bends Si₂O₇ groups"}, {"frequency_cm-1": 568, "symmetry": "E (⊥ c)", "relative_intensity": 2, "raman_active": true, "kinetic_energy": "O 65%, Mg 20%, Si 15%", "motion": "bends Si₂O₇ groups"}, {"frequency_cm-1": 577, "symmetry": "B2 (∥ c)", "relative_intensity": 24, "raman_active": true, "kinetic_energy": "O 76%, Si 16%", "motion": "bends Si₂O₇ groups"}, {"frequency_cm-1": 630, "symmetry": "A1", "relative_intensity": null, "raman_active": true, "kinetic_energy": "Si 54%, O 46%", "motion": "stretches Si–O symmetrically"}, {"frequency_cm-1": 648, "symmetry": "B2 (∥ c)", "relative_intensity": 2, "raman_active": true, "kinetic_energy": "Si 54%, O 46%", "motion": "stretches Si–O symmetrically"}, {"frequency_cm-1": 823, "symmetry": "E (⊥ c)", "relative_intensity": 43, "raman_active": true, "kinetic_energy": "O 86%", "motion": "stretches Si–O"}, {"frequency_cm-1": 888, "symmetry": "A1", "relative_intensity": null, "raman_active": true, "kinetic_energy": "O 79%, Si 21%", "motion": "stretches Si–O symmetrically"}, {"frequency_cm-1": 889, "symmetry": "B2 (∥ c)", "relative_intensity": 3, "raman_active": true, "kinetic_energy": "O 77%, Si 23%", "motion": "stretches Si–O symmetrically"}, {"frequency_cm-1": 896, "symmetry": "B1", "relative_intensity": null, "raman_active": true, "kinetic_energy": "O 58%, Si 42%", "motion": "stretches Si–O antisymmetrically"}, {"frequency_cm-1": 903, "symmetry": "E (⊥ c)", "relative_intensity": 80, "raman_active": true, "kinetic_energy": "O 56%, Si 44%", "motion": "stretches Si–O antisymmetrically"}, {"frequency_cm-1": 956, "symmetry": "E (⊥ c)", "relative_intensity": 11, "raman_active": true, "kinetic_energy": "O 60%, Si 40%", "motion": "stretches Si–O antisymmetrically"}, {"frequency_cm-1": 959, "symmetry": "A2", "relative_intensity": null, "raman_active": false, "kinetic_energy": "O 58%, Si 42%", "motion": "stretches Si–O antisymmetrically"}, {"frequency_cm-1": 969, "symmetry": "B2 (∥ c)", "relative_intensity": 100, "raman_active": true, "kinetic_energy": "O 52%, Si 48%", "motion": "stretches Si–O antisymmetrically"}, {"frequency_cm-1": 973, "symmetry": "A1", "relative_intensity": null, "raman_active": true, "kinetic_energy": "O 54%, Si 46%", "motion": "stretches Si–O antisymmetrically"}, {"frequency_cm-1": 983, "symmetry": "E (⊥ c)", "relative_intensity": 17, "raman_active": true, "kinetic_energy": "O 81%, Si 19%", "motion": "stretches Si–O antisymmetrically"}]}, "structure": {"cell": {"a": 8.214, "c": 5.424}, "sites": [["Ba", "4e", 0.1648, 0.6648, 0.4899], ["Mg", "2a", 0, 0, 0], ["Si", "4e", 0.3629, 0.8629, 0.0448], ["O", "2c", 0, 0.5, 0.8616], ["O", "4e", 0.3593, 0.8593, 0.7487], ["O", "8f", 0.0778, 0.1944, 0.8226]], "relaxed_in": "r²SCAN", "starting_structure": "a calculated one from the Materials Project"}, "ground_state": {"method": "r²SCAN", "program": "dft", "energy_above_hull_meV_per_atom": 0, "magnetic_order": "none"}, "notes_on_the_results": {"notes": ["The Born charges, as means over directions and each element's atoms, are 2.61 for Ba, 2.00 for Mg, 2.92 for Si and −1.86 for O. A line's dipole needn't follow from the mean Born charges, since their principal values run from −2.92 to −1.30 for O."]}, "run_times": {"this_property": ["r²SCAN DFPT Γ-point phonons, permittivity and Born charges with their ground state (24 atoms, 24 k-points, further k-points of its own for the field's response): 50 s on 16 vCPUs (AMD EPYC)."]}}